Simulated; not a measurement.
{"subject": "Segregation of Sb in place of Si to the coincidence interface of tetragonal MoSi2(110) with N-terminated TiN(111)", "series": ["Guests in place of Si at the coincidence interface of tetragonal MoSi2(110) with N-terminated TiN(111), in which the guest changes", "Sb in place of Si at the interfaces of MoSi2 (C11b), in which the other material or the faces that meet changes"], "method": "Plane-wave PAW r²SCAN, at a cutoff of 510 eV, with no spin–orbit coupling, zero-point energy or entropy. The periodic cell has 141 sites and one guest for every 0.71 nm² of the interface, 9.0 Å from its images. Its size is fixed, and its second interface, whose atoms are held, is 14.2 Å away across the MoSi2. The learned potential PET-MAD proposed forms at the interface from 59 starts. r²SCAN relaxed 7 of those forms, mostly the likeliest to be lowest. The perfect crystal, in a cell of 81 sites, was searched likewise. Throughout, the perfect crystal included, the guest replaces one Si atom. It may prefer another sort of site, which isn't compared here. A guest beside a vacancy wasn't tried, and a large one may lie lower there. Nor was it tried on the sites of the TiN or inside that, where it may lie lower. Relaxations ran to 0.015 eV/Å, looser than the program's default, on 6 k-points with a Gaussian smearing of 0.25 eV. Each energy is a single point on 35 k-points, at a smearing of 0.15 eV, with a search for lower electronic states, extrapolated to no smearing. In those the program solves a few k-points and interpolates to the rest, which isn't its default, and the search's trials take a coarser mesh. The other cells' meshes are about as dense. The other methods are such single points on r²SCAN's lowest structures, scaled to their own volume of MoSi2: PBEsol (480 eV, lengths × 0.9978) and RPBE (480 eV, lengths × 1.0101). Neighbours are an element's atoms up to 1.25 times as far as its nearest. A segregation energy is a form's energy less that of the guest's lowest form in the perfect crystal, so a negative one means that the interface binds it. The perfect crystal's lowest form was also relaxed in r²SCAN in a cell of 432 sites. That changes its lowest energy by -0.06 eV in r²SCAN, -0.06 eV in PBEsol and -0.06 eV in RPBE, and the segregation energies count from there. Whether the guest would dissolve or precipitate isn't tested.", "known_errors": "In our tests on 6 cases at interfaces, twice the area moved the lowest segregation energy by 0.04 eV on average (8% of the mean size, and at most 0.11 eV), and the change in the work of separation by 0.07 eV on average (8% of the mean size, and at most 0.18 eV). Harder searches on other potentials found a form over 0.05 eV lower, in the bulk or at the interface, in none of 20 random cases, and on the faces in 4 of 20. None of those tests had a compound wire or SiO2. In MoSi2 and WSi2 a defect's energy can converge slowly with the cell's size. So a weak binding's sign may differ at a lower coverage. ", "lab_check": "Too few measurements could be compared to pass or fail our segregation energies at interfaces. Against the only one, a loosely measured enthalpy at Al's interface with Al₂O₃, r²SCAN bound the guest too weakly, by 57% of the measured size.", "clean_interface": {"method": "r²SCAN", "surface_cells_of_wire_and_partner": [4, 9], "angle_between_their_shortest_lattice_vectors_deg": 0.1, "wire_strain_percent": 0, "partner_principal_strains_percent": [0.9, 0.6], "wire_thickness_A": 14.2, "partner_thickness_A": 9.4, "wire_atoms_in_a_full_layer": 12, "wire_atoms_added_at_the_interface": 6, "wires_outer_layers": [{"atoms": 6, "spacing_from_the_partners_first_layer_A": 0.97}, {"atoms": 12, "spacing_from_the_partners_first_layer_A": 3.25}], "pairs_across_the_interface": {"Mo-N": {"shortest_A": 2.11, "within_2.7_A": {"pairs_per_nm2": 8.5, "mean_A": 2.15}}, "Mo-Ti": {"shortest_A": 2.66, "within_3.77_A": {"pairs_per_nm2": 8.5, "mean_A": 2.81}}, "Si-N": {"shortest_A": 1.81, "within_2.18_A": {"pairs_per_nm2": 16.9, "mean_A": 1.86}}, "Si-Ti": {"shortest_A": 2.41, "within_3.25_A": {"pairs_per_nm2": 14.1, "mean_A": 2.8}}}, "work_of_separation_J_m2": 3.15, "parted_face": "The faces keep the interface's own arrangement or number of atoms, so they aren't both perfect.", "work_of_adhesion_against_a_perfect_face_J_m2": 2.27, "work_of_parting_one_layer_within_the_wire_J_m2": 4.23, "found_by": "learned potentials' searches over translations and the number of the wire's formula units, with the lowest forms relaxed in r²SCAN. The orientation and termination were chosen, and the interface was kept sharp."}, "in_the_perfect_crystal": [{"form": "in place of Si", "r²SCAN": {"site_without_the_guest": {"neighbours": "9 Si at a mean 2.88 Å and 5 Mo at a mean 2.60 Å", "Voronoi_volume_A3": 13.4}, "guest_to_neighbours_A": {"Mo": [2.65, 2.67, 2.67, 2.67, 2.67], "Si": [2.69, 2.72, 2.72, 2.72, 2.72, 3.22, 3.22, 3.22, 3.22]}, "guest_Voronoi_volume_A3": 14.5, "largest_move_of_the_host_A": 0.11, "guest_Bader_charge_e": -0.04}}], "at_the_interface": [{"form": "in place of Si, 2.0 Å from the plane (the roomiest site)", "such_places_per_nm2": 1.41, "r²SCAN": {"site_without_the_guest": {"neighbours": "4 Si at a mean 2.58 Å and 4 Mo at a mean 2.63 Å", "Voronoi_volume_A3": 16.6}, "guest_off_that_site_A": 0.52, "guest_to_neighbours_A": {"Si": [2.7, 2.76, 2.76, 3.1, 3.2], "Mo": [2.71, 2.76, 2.76, 3.05], "N": [3.03, 3.56, 3.57]}, "guest_Voronoi_volume_A3": 18.8, "largest_move_of_the_host_A": 0.21, "guest_Bader_charge_e": 0.08, "segregation_energy_eV": -1.77}}, {"form": "in place of Si, 2.0 Å from the plane", "such_places_per_nm2": 2.82, "r²SCAN": {"site_without_the_guest": {"neighbours": "4 Si at a mean 2.60 Å, 4 Mo at a mean 2.60 Å and 3 N at a mean 3.79 Å", "Voronoi_volume_A3": 15.6}, "guest_off_that_site_A": 0.36, "guest_to_neighbours_A": {"Mo": [2.64, 2.7, 2.71, 2.91], "Si": [2.69, 2.74, 2.79, 2.94, 3.06, 3.14, 3.24], "N": [3.02, 3.69, 3.72]}, "guest_Voronoi_volume_A3": 17.3, "largest_move_of_the_host_A": 0.17, "guest_Bader_charge_e": 0.06, "segregation_energy_eV": -1.32}}, {"form": "in place of Si, 2.1 Å from the plane", "such_places_per_nm2": 1.41, "r²SCAN": {"site_without_the_guest": {"neighbours": "6 Si at a mean 2.76 Å, 4 Mo at a mean 2.58 Å and 3 N at a mean 3.79 Å", "Voronoi_volume_A3": 15.5}, "guest_off_that_site_A": 0.38, "guest_to_neighbours_A": {"Mo": [2.66, 2.67, 2.67, 2.93], "Si": [2.67, 2.69, 2.78, 2.9, 3.2, 3.2], "N": [3.13, 3.63, 3.72]}, "guest_Voronoi_volume_A3": 17.4, "largest_move_of_the_host_A": 0.55, "guest_Bader_charge_e": 0.09, "segregation_energy_eV": -1.07}}, {"form": "in place of Si, 1.8 Å from the plane", "such_places_per_nm2": 1.41, "r²SCAN": {"site_without_the_guest": {"neighbours": "4 Si at a mean 2.72 Å and 6 Mo at a mean 2.65 Å", "Voronoi_volume_A3": 14.9}, "guest_to_neighbours_A": {"Si": [2.6, 2.87, 2.87, 2.92], "Mo": [2.69, 2.69, 2.69, 2.69, 2.78, 2.8]}, "guest_Voronoi_volume_A3": 16.3, "largest_move_of_the_host_A": 0.13, "guest_Bader_charge_e": -0.22, "segregation_energy_eV": -0.86}}, {"form": "in place of Si, 2.0 Å from the plane", "such_places_per_nm2": 2.82, "r²SCAN": {"site_without_the_guest": {"neighbours": "5 Mo at a mean 2.59 Å, 5 Si at a mean 2.73 Å and 2 N at a mean 3.69 Å", "Voronoi_volume_A3": 14.3}, "guest_to_neighbours_A": {"Mo": [2.55, 2.58, 2.76, 2.76, 2.79], "Si": [2.63, 2.65, 2.87, 2.92], "N": [3.21]}, "guest_Voronoi_volume_A3": 16.5, "largest_move_of_the_host_A": 0.63, "guest_Bader_charge_e": -0.06, "segregation_energy_eV": -0.67}}, {"form": "in place of Si, 2.1 Å from the plane", "such_places_per_nm2": 1.41, "r²SCAN": {"site_without_the_guest": {"neighbours": "4 Mo at a mean 2.56 Å and 9 Si at a mean 2.85 Å", "Voronoi_volume_A3": 13.9}, "guest_to_neighbours_A": {"Mo": [2.64, 2.64, 2.64, 2.76], "Si": [2.74, 2.74, 2.75, 2.77, 2.82, 2.82, 2.83, 3.29, 3.29], "N": [3.42, 3.43, 3.43]}, "guest_Voronoi_volume_A3": 14.9, "largest_move_of_the_host_A": 0.1, "guest_Bader_charge_e": 0.01, "segregation_energy_eV": -0.5}}, {"form": "in place of Si, 0.3 Å from the plane, towards the TiN (the tightest site)", "such_places_per_nm2": 1.41, "r²SCAN": {"site_without_the_guest": {"neighbours": "3 N at a mean 1.83 Å and 1 Mo at a mean 2.43 Å", "Voronoi_volume_A3": 11.6}, "guest_to_neighbours_A": {"N": [2.07, 2.07, 2.14], "Mo": [2.45]}, "guest_Voronoi_volume_A3": 13.9, "largest_move_of_the_host_A": 0.2, "guest_Bader_charge_e": 1.33, "segregation_energy_eV": 1.14}}], "lowest_form": {"segregation_energy_eV": {"r²SCAN": -1.77, "PBEsol": -1.72, "RPBE": -1.69}, "agreement": "The methods agree on the sign. In r²SCAN, PBEsol and RPBE the interface binds the guest. They span 0.08 eV, or 5% of the largest."}, "cohesion": {"method": "The cell is parted between its two materials by 13 Å of vacuum, with a dipole correction, and relaxed. The change in the work of separation is the guest's energy on the faces less that in its lowest form at the interface (Rice and Wang's measure), so a positive one strengthens it and a negative one embrittles it. This is ideal brittle parting, with no plasticity, and it matters only as far as the guest gathers there. r²SCAN relaxed 5 of the potential's forms on the faces. The two materials stay joined at the cell's second interface.", "lab_check": "This sort missed its lab check, of the sign of a guest's effect on adhesion. With the guest in the lowest form that counted on either face, r²SCAN (in some cases r²SCAN+rVV10) had the right sign in 12 of 13 cases where it lowers a measured adhesion, and in 6 of 11 where it raises one (3 of 11 before we found values on oxides' faces unsound, and stopped counting them). With the guest kept on the wire's face those were 9 of 13 and 9 of 11. Most of the measurements are loose, and a bare face can be far more reactive than a real one.", "doubts": ["Some of these results are doubtful; see the notes after them."], "with_the_guest_on_the_face_of_the_wire": {"form": "in place of Si, 0.3 Å beyond the outermost plane of the face of MoSi2", "r²SCAN": {"site_without_the_guest": {"neighbours": "3 Mo at a mean 2.48 Å and 7 Si at a mean 3.59 Å"}, "guest_off_that_site_A": 0.46, "guest_to_neighbours_A": {"Si": [2.78], "Mo": [2.81, 2.85, 2.87]}, "largest_move_of_the_host_A": 0.54, "guest_Bader_charge_e": -0.27, "change_in_work_function_eV": -0.21, "segregation_energy_eV": -3.22}, "change_in_work_of_separation_eV_per_guest": {"r²SCAN": -1.45, "PBEsol": -1.36, "RPBE": -1.39}}, "with_the_guest_on_the_face_of_the_other_material": {"form": "1.4 Å beyond the outermost plane of the face of TiN, with one Si site left empty on the other face", "r²SCAN": {"site_without_the_guest": {"neighbours": "4 Si at a mean 2.59 Å and 4 Mo at a mean 2.62 Å"}, "guest_to_neighbours_A": {"N": [2.08, 2.09, 2.09]}, "largest_move_of_the_host_A": 1.0, "guest_Bader_charge_e": 1.7, "change_in_work_function_eV": -2.1, "segregation_energy_eV": -1.74}}, "notes_on_the_results": {"doubts": ["The host's moves on the faces count from a stored cell, which moves by up to 1.1 Å with no guest.", "In r²SCAN, PBEsol and RPBE, on the faces, the cell without the guest is magnetic, and the guest can change its moments.", "So its faces are metastable, and the value of a guest that disturbs them is unsure by up to about 0.3 eV."]}}, "structure": {"about": "The lowest form at the interface, relaxed in r²SCAN, in Å, from the guest outwards. The interface is normal to z.", "cell": [[9.035, 0.0, 0.0], [4.496, 7.837, 0.0], [1.022, 0.592, 23.645]], "atoms": "Sb 0.00 0.00 0.00; Si 2.30 1.33 -0.46; Mo -2.27 -1.31 -0.70; Si -0.03 -2.69 -0.62; Si -2.35 1.31 -0.62; Mo -0.06 2.70 -0.55; Mo 2.31 -1.40 -0.55; N -0.99 -0.58 2.80; Mo 1.14 0.66 -2.76; Si -1.12 -0.65 -2.81; Si -2.33 -1.35 1.74; N 0.47 2.22 2.75; N 2.16 -0.69 2.75; Si -1.13 1.96 -2.79; Si 1.14 -1.95 -2.79; Si -0.82 3.02 1.78; Si 2.21 -2.21 1.78; Mo 3.55 0.44 1.63; Mo 2.15 2.86 1.63; Ti -0.88 1.15 3.87; Ti 0.56 -1.33 3.87; N -2.34 2.32 2.59; N 0.85 -3.18 2.59; Si 1.11 3.26 -2.78; Si 3.38 -0.66 -2.78; Si -4.43 -0.10 -0.53; Si -2.29 -3.80 -0.53; Mo -3.41 0.66 -2.84; Mo -1.13 -3.28 -2.84; Ti 2.15 1.24 3.74; N -3.76 -0.55 2.70; N -2.35 -2.99 2.70; Si 3.37 1.95 -2.79; Si -3.39 -1.96 -2.86; Ti -2.40 -1.39 4.15; Si 0.02 0.01 -5.07; N 0.64 0.37 5.06; Si -4.50 -2.60 -0.61; N 3.87 2.24 2.73; Mo 4.52 2.62 -0.55; Ti 0.72 3.92 3.92; Ti 3.76 -1.33 3.92; Si 2.23 1.29 -5.05; N -2.37 0.40 5.17; N -0.83 -2.25 5.17; Mo -0.01 2.60 -5.07; Mo 2.25 -1.30 -5.07; Mo -2.25 -1.31 -5.08; Si -2.28 1.30 -5.07; Si -0.01 -2.62 -5.07; N -0.87 2.99 5.15; N 2.16 -2.24 5.15; N 2.15 2.98 5.09; N 3.65 0.38 5.09; Si 5.22 3.02 1.77; Ti -0.88 -0.51 6.37; Ti 3.61 3.92 3.92; Ti 5.20 1.18 3.92; Ti 0.62 2.10 6.30; Ti 2.13 -0.51 6.30; Si -4.52 0.00 -5.08; Si -2.24 -3.92 -5.08; N -5.49 -3.18 2.65; N -3.89 -2.25 5.20; Si 5.61 3.25 -2.81; Mo -5.65 -3.27 -2.84; Ti -2.38 2.11 6.38; Ti 0.65 -3.11 6.38; Mo 4.50 2.61 -5.08; Si -4.53 -2.62 -5.08; Si -1.13 -0.66 -7.32; Mo 1.12 0.65 -7.35; Ti -3.86 -0.50 6.38; Ti -2.35 -3.10 6.38; Ti 3.66 2.12 6.29; Si 1.15 -1.94 -7.35; Si -1.12 1.96 -7.35; N 0.65 -1.35 7.58; N -0.85 1.24 7.58; Si -6.77 -3.92 -0.62; N 5.16 2.99 5.15; N 2.13 1.23 7.56; Mo -1.13 -3.26 -7.33; Mo -3.39 0.64 -7.33; Si 3.36 -0.66 -7.35; Si 1.10 3.24 -7.35; N -2.37 -1.37 7.63; Si -3.36 -1.95 -7.32; Si 3.38 1.96 -7.33; N 0.64 3.83 7.56; N 3.64 -1.36 7.56; Ti 6.67 3.86 4.10; Ti 0.63 0.37 8.83; Ti -5.34 -3.09 6.36; Ti -2.37 0.39 8.88; Ti -0.84 -2.25 8.88; N 5.14 1.25 7.57; N 3.64 3.84 7.57; Si -6.77 -3.92 -5.07; Ti 2.14 -2.28 8.81; Ti -0.91 2.99 8.81; Ti 3.63 0.37 8.78; Ti 2.13 2.97 8.78; Si 0.03 0.02 -9.65; Si 5.61 3.25 -7.33; Mo -5.65 -3.27 -7.33; Mo -2.24 -1.30 -9.55; Si 0.00 -2.61 -9.60; Si -2.26 1.30 -9.60; Ti -3.90 -2.26 8.88; Mo 2.25 -1.30 -9.63; Mo -0.01 2.60 -9.63; N -0.78 -0.45 9.94; Si 2.22 1.28 -9.71; N 0.64 2.12 10.00; N 2.16 -0.50 10.00; N 0.64 -3.10 9.85; N -2.37 2.10 9.85; Si -4.53 0.03 -9.60; Si -2.23 -3.94 -9.60; N -3.99 -0.44 9.85; N -2.37 -3.24 9.85; Ti 5.15 2.98 8.83; N 3.64 2.11 9.94; N 6.65 3.85 7.59; Si -4.54 -2.63 -9.51; Mo 4.49 2.60 -9.55; N -5.35 -3.10 9.84; Si -0.21 -0.12 11.67; Mo 2.16 1.25 11.48; Si -0.08 2.53 11.66; Si 2.15 -1.33 11.66; Si -3.42 -1.98 -11.54; Mo -1.05 -3.30 -11.77; Mo -3.39 0.73 -11.77; Si -6.75 -3.91 -9.55; Si 2.16 4.04 11.59; Si 4.59 -0.13 11.59; Si 4.34 2.52 11.63; Si 5.67 3.28 -11.62; Mo -5.68 -3.29 -11.76"}, "run_times": ["relaxations with the learned potential PET-MAD, which propose the guest's sites, 3 runs (81 to 141 atoms): 55 to 616 s each on 16 vCPUs (AMD EPYC, Intel Xeon).", "r²SCAN relaxation, 14 runs (81 to 141 atoms): 67 to 562 s each on 8 vCPUs (AMD EPYC, AMD EPYC 9755, Intel Xeon).", "r²SCAN single point, with a search for lower electronic states, in the DFT code, 4 runs (81 atoms): 229 to 360 s each on 8 vCPUs (AMD EPYC).", "PBEsol stresses of the perfect crystal, for its lattice, in the DFT code (3 atoms): 20 s on 16 vCPUs (AMD EPYC).", "PBEsol single point, with a search for lower electronic states, in the DFT code, 4 runs (81 atoms): 78 to 279 s each on 8 vCPUs (AMD EPYC).", "RPBE stresses of the perfect crystal, for its lattice, in the DFT code (3 atoms): 19 s on 16 vCPUs (AMD EPYC).", "RPBE single point, with a search for lower electronic states, in the DFT code, 4 runs (81 atoms): 99 to 208 s each on 8 vCPUs (AMD EPYC).", "r²SCAN single point, with a search for lower electronic states, in the DFT code, 8 runs (141 atoms): 542 to 1,793 s each on 16 vCPUs (AMD EPYC, Intel Xeon, Intel Xeon 6975P-C, Intel Xeon Platinum 8124M).", "PBEsol single point, with a search for lower electronic states, in the DFT code, 2 runs (141 atoms): 677 to 1,421 s each on 16 vCPUs (Intel Xeon).", "PBEsol single point, with a search for lower electronic states, in the DFT code, 2 runs (141 atoms): 29 to 33 s each on one H200.", "RPBE single point, with a search for lower electronic states, in the DFT code, 2 runs (141 atoms): 252 to 517 s each on 16 vCPUs (Intel Xeon).", "RPBE single point, with a search for lower electronic states, in the DFT code, 2 runs (141 atoms): 32 to 33 s each on one H200.", "r²SCAN relaxation (141 atoms): 34 s on one H200.", "r²SCAN relaxation, 9 runs (141 atoms): 608 to 3,582 s each on 16 vCPUs (AMD EPYC, Intel Xeon).", "r²SCAN single point, with a search for lower electronic states, in the DFT code (141 atoms): 35 s on one H200.", "r²SCAN single point, with a search for lower electronic states, in the DFT code, 5 runs (141 to 432 atoms): 45 to 69 s each on one H100.", "PBEsol single point, with a search for lower electronic states, in the DFT code, in which at least one calculation stopped for want of memory, 2 runs: 170 to 225 s each on 16 vCPUs (Intel Xeon).", "PBEsol single point, with a search for lower electronic states, in the DFT code, 4 runs (141 to 432 atoms): 20 to 51 s each on one H100.", "RPBE single point, with a search for lower electronic states, in the DFT code, in which at least one calculation stopped for want of memory, 2 runs: 183 to 210 s each on 16 vCPUs (AMD EPYC, Intel Xeon).", "RPBE single point, with a search for lower electronic states, in the DFT code, 4 runs (141 to 432 atoms): 22 to 35 s each on one H100.", "rev-vdW-DF2 stresses of the perfect crystal, for its lattice, in the DFT code (3 atoms): 36 s on 16 vCPUs (Intel Xeon).", "rev-vdW-DF2 single point, with a search for lower electronic states, in the DFT code, 2 runs (81 atoms): 112 to 117 s each on 8 vCPUs (AMD EPYC).", "r²SCAN relaxation (432 atoms): 17 s on one H100.", "rev-vdW-DF2 single point, with a search for lower electronic states, in the DFT code, 2 runs (432 atoms): 22 to 34 s each on one H100."]}